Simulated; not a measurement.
{"formula": "C4H6ClN3O5", "space_group": "Pca2_1", "property": "relaxed structure and formation energy", "method": {"name": "r²SCAN+rVV10", "program": "dft", "known_error": "On molecular and organic crystals with hydrogen in our tests, none with a Hubbard U, it put 14 formation energies 0.1 eV per atom below their measured enthalpies, and made volumes 5% too small, on average. Its competing phases and elements may have used any of our builds. Put on one zero, their energies agreed within 0.13 meV per atom in nine of ten, but about one magnetic run in fifty ended in another state."}, "notes": ["The hull is built from a list of measured and predicted phases of these elements, in the same method. Most of those were relaxed by a learned potential and then loosely by DFT, which in a few left the potential's cell as it was.", "The formation energy leaves out zero-point energy, which matters with so much hydrogen, and in our tests those of compounds rich in N–H bonds lay 0.06 to 0.19 eV per atom below their measured enthalpies.", "The cohesive energy is relative to free atoms, and not to free molecules.", "An organic compound can lie far above the hull and still keep, since its bonds change only over high barriers.", "The groups are judged by their atoms' distances, and leave out bonds to metals.", "A label such as C1 counts that element's sites, in the structure's order.", "The formation energy is relative to graphite, H₂ molecules, O₂ molecules, N₂ molecules and Cl₂ molecules.", "Our list of phases has no other structure of this formula, so none was compared.", "In a crystal of molecules, the gap in r²SCAN+rVV10 was typically 35 to 45% narrower than by G₀W₀ in our tests."], "values": {"formation_energy_eV_per_atom": -0.323, "energy_above_hull_meV_per_atom": 527, "cohesive_energy_eV_per_atom": 4.26, "band_gap_eV": 3.87, "gap_is_direct": true, "least_direct_gap_eV": 3.87, "density_g_per_cm3": 1.91, "volume_Å3_per_atom": 9.69, "magnetic_order": "none", "covalent_groups_of_non_metals_per_formula_unit": {"C4H6N3O": 1, "ClO4": 1}, "dimensions_of_bonding": 0, "is_polar": true, "nearest_neighbours_Å": {"H–N": 1.01, "C–H": 1.08, "C–O": 1.22, "C–N": 1.31, "O–Cl": 1.44}, "neighbours": {"C1": "1 H at 1.08 Å, 1 N at 1.35 Å and 1 C at 1.36 Å (N–C–C 122°)", "C2": "1 H at 1.08 Å and 2 C at 1.36 and 1.42 Å (C–C–C 118°)", "C3": "1 O at 1.22 Å and 2 N at 1.36 and 1.38 Å", "C4": "2 N at 1.31 and 1.36 Å and 1 C at 1.42 Å", "H1 and H6": "1 C at 1.08 Å", "H2, H4 and H5": "1 N at 1.02 to 1.03 Å, facing 1 O at 1.84 to 1.86 Å (N–H···O 151 to 169°)", "H3": "1 N at 1.01 Å, facing 1 O at 2.14 Å (N–H···O 143°)", "O1, O2, O3 and O4": "1 Cl at 1.44 to 1.46 Å", "O5": "1 C at 1.22 Å", "N1 and N3": "1 H at 1.02 to 1.03 Å and 2 C at 1.35 to 1.38 Å (C–N–C 123 to 125°)", "N2": "2 H at 1.01 and 1.02 Å (119° apart) and 1 C at 1.31 Å", "Cl": "4 O (1 at 1.44, 1 at 1.45 and 2 at 1.46 Å)"}, "lowest_mixture_of_other_formulas": [{"formula": "C3H3O3N3", "space_group": "C2/c", "share_of_atoms": 0.421, "formation_energy_eV_per_atom": -0.711, "structure_is_from": "the Materials Project"}, {"formula": "NH4Cl", "space_group": "P-43m", "share_of_atoms": 0.316, "formation_energy_eV_per_atom": -0.706, "structure_is_from": "the Materials Project"}, {"formula": "CO2", "space_group": "Pa-3", "share_of_atoms": 0.237, "formation_energy_eV_per_atom": -1.384, "structure_is_from": "the Materials Project"}, {"formula": "C", "share_of_atoms": 0.026}], "energy_above_that_mixture_meV_per_atom": 527}, "measured": ["Measured at 100 K: a = 17.194 Å, b = 4.940 Å and c = 8.901 Å (Bensegueni et al., Acta Crystallographica C, 2009; COD 2017420). The relaxed volume is 2.6% smaller. In the measured cell, the relaxed fractional coordinates put every atom but H within 0.08 Å of its measured place, and every H within 0.21 Å. A measured place of H is often rough, above all where it was found with X-rays, which hardly see H and put it too near the atom that it is bonded to.", "Measured: volume 9.95 Å³/atom (100 K, diffraction)."], "structure": {"cell": {"a": 17.145, "b": 4.91, "c": 8.747}, "sites": [["C", "4a", 0.1338, 0.0702, 0], ["C", "4a", 0.2014, 0.1802, 0.0519], ["C", "4a", 0.2001, 0.7665, 0.8311], ["C", "4a", 0.2275, 0.0783, 0.4929], ["H", "4a", 0.0771, 0.1353, 0.0405], ["H", "4a", 0.0813, 0.797, 0.8537], ["H", "4a", 0.1086, 0.086, 0.4943], ["H", "4a", 0.155, 0.3258, 0.6109], ["H", "4a", 0.1819, 0.7982, 0.3378], ["H", "4a", 0.2017, 0.3411, 0.1355], ["O", "4a", 0.022, 0.3023, 0.3254], ["O", "4a", 0.0305, 0.2776, 0.7422], ["O", "4a", 0.0487, 0.7075, 0.4645], ["O", "4a", 0.1053, 0.6385, 0.2214], ["O", "4a", 0.2012, 0.5909, 0.732], ["N", "4a", 0.1335, 0.8702, 0.8934], ["N", "4a", 0.1586, 0.1692, 0.535], ["N", "4a", 0.2316, 0.8757, 0.3872], ["Cl", "4a", 0.0354, 0.5943, 0.3135]], "relaxed_in": "r²SCAN+rVV10", "before_relaxation": {"source": "a measured one from the Crystallography Open Database", "space_group": "Pca2_1", "cell": {"a": 17.194, "b": 4.94, "c": 8.901}, "sites": [["C", "4a", 0.1342, 0.0703, 0], ["C", "4a", 0.2012, 0.1813, 0.0507], ["C", "4a", 0.2006, 0.7694, 0.8326], ["C", "4a", 0.2273, 0.0814, 0.4923], ["H", "4a", 0.086, 0.1327, 0.0391], ["H", "4a", 0.0906, 0.8, 0.8671], ["H", "4a", 0.1177, 0.102, 0.4983], ["H", "4a", 0.1571, 0.298, 0.6022], ["H", "4a", 0.1894, 0.808, 0.3518], ["H", "4a", 0.2005, 0.3222, 0.1234], ["O", "4a", 0.0215, 0.3114, 0.3256], ["O", "4a", 0.0294, 0.2742, 0.7389], ["O", "4a", 0.0483, 0.7177, 0.4573], ["O", "4a", 0.1055, 0.6389, 0.2217], ["O", "4a", 0.2022, 0.5947, 0.7361], ["N", "4a", 0.1342, 0.871, 0.8942], ["N", "4a", 0.1591, 0.1738, 0.534], ["N", "4a", 0.2311, 0.8805, 0.3877], ["Cl", "4a", 0.0356, 0.5997, 0.3107]]}}, "notes_on_the_results": {"notes": ["DFT reaches this structure both by itself and after a learned potential has taken the relaxation's first steps. No distortion of lower symmetry was looked for, except any that an order of spins or orbitals brings, so the crystal may be unstable against one.", "The strongest bonds, judged by their lengths, form separate C₄H₆ON₃ and ClO₄ groups, and the shortest contact between those is H–O at 1.84 Å. Between atoms other than H it is O–N at 2.79 Å.", "No moments survive from a start with parallel spins.", "The band gap is direct, at Γ. The valence bands are as high at a point near k = (0, 0.13, 0), to within 0.01 eV. Here k is in the reciprocal axes of the conventional cell."]}, "run_times": {"relaxation_and_ground_state": ["The learned potential PET-MAD, first guess at the structure, which DFT may not use (76 atoms): 49 s on 4 vCPUs (AMD EPYC).", "r²SCAN+rVV10 single point, 2 runs (76 atoms, 12 k-points, spin-polarised): 24 to 31 s each on 16 vCPUs (Intel Xeon).", "r²SCAN+rVV10 relaxation, 3 runs (76 atoms): from 29 s (8 k-points, 9 steps) to 52 s (64 k-points, 2 steps) on 16 vCPUs (Intel Xeon), summing to 2.1 min.", "r²SCAN+rVV10 single point with band energies, 2 runs (76 atoms, 12 k-points): 29 s (bands at 11 k-points) and 40 s (bands at 36 k-points) on 16 vCPUs (Intel Xeon).", "Together these used 70 vCPU-minutes."]}}